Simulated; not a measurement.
{"formula": "CsAgIrCl6", "space_group": "P312", "property": "band gap", "method": {"name": "HSE06, without phonons or spin–orbit coupling", "program": "The DFT code (and the DFT code for the ground state's spin–orbit coupling)", "known_error": "In our one test on a magnet of a 4d or 5d metal HSE06's gap was about 2 eV wider than the measured one, and in 44 magnetic insulators of 3d metals it missed by 0.7 eV on average."}, "notes": ["The least direct gap is taken within one spin.", "HSE06's band edges were sought on its k-mesh, at points where the ground state's bands lie at or near their edges, and where its own levels pointed to a narrower gap. So a place that symmetry doesn't fix is usually taken from those bands, and is only rough.", "HSE06 with spin–orbit coupling isn't set up here for magnets.", "Spin–orbit coupling, which is left out, may change this gap.", "An atomic sphere holds only a third to three quarters of a 4d or 5d ion's spin.", "Coordinates of k are in the reciprocal axes of the conventional cell.", "The remaining notes are on the crystal's structure and ground state.", "The ground state's two gaps alone don't show whether spin–orbit coupling has inverted the bands.", "Without a U, r²SCAN+rVV10 can turn an insulating oxide or halide with moments into a metal.", "The magnetic orders were compared without spin–orbit coupling, which is strong on Ir, and can change which is lowest.", "r²SCAN+rVV10 can give a metal moments that are too large, or that the real one lacks, and can choose the wrong order."], "caution": "The crystal's structure or ground state is in some doubt; see the notes after the results.", "values": {"band_gap_eV": 0.4, "gap_type": "indirect", "valence_top_at": "near k = (0.66, −0.33, 0.01)", "conduction_bottom_at": "Γ", "least_direct_gap_eV": 0.49, "least_direct_gap_at": "Γ", "band_gap_with_spin_orbit_eV": null, "sizes_of_the_largest_moments_within_atomic_spheres_μB": {"Ir": 0.56}}, "structure": {"cell": {"a": 6.554, "c": 7.565}, "sites": [["Cs", "1a", 0, 0, 0], ["Ag", "1d", "1/3", "2/3", 0.5], ["Ir", "1f", "2/3", "1/3", 0.5], ["Cl", "6l", 0.3801, 0.0385, 0.6773]], "relaxed_in": "r²SCAN+rVV10", "starting_structure": "a calculated one from the Alexandria database"}, "ground_state": {"method": "r²SCAN+rVV10", "program": "The DFT code, and the DFT code for spin–orbit coupling, in r²SCAN's locally collinear form", "energy_above_hull_meV_per_atom": 78, "band_gap_eV": 0.0, "band_gap_with_spin_orbit_eV": 0.1, "magnetic_order": "ferromagnetic", "kind_of_order_is_decided_in_this_method": false}, "notes_on_the_results": {"notes": ["Both edges belong to the minority spin.", "The remaining notes are on the crystal's structure and ground state.", "The magnetic order is undecided, since the lowest states are too close to rank with confidence.", "The Ag and Ir ions lie on a symmetry axis and, by a rough count from the net moment, may have their d level partly filled. Uniform strains that split it led to no clearly lower state, but no run started from a Jahn–Teller distortion that alternates from ion to ion. So r²SCAN+rVV10 could have missed a gap that needs such a distortion, or an order of the orbitals or charges.", "Spin–orbit coupling takes the ground state's largest spin moment from 0.34 to 0.11 μB.", "The run with the coupling has a gap of 0.10 eV, and the ground state has none without it, where one under 0.05 eV counts as none.", "With spin–orbit coupling, Ir's spin density can point many ways within each atom, and r²SCAN has no unique form for that. The run with it takes the locally collinear form, which follows the spin's direction at each point. The gap and Ir's spin can depend strongly on that choice, and on the code. The projected form, which is the DFT code's default and takes only the spin along one axis, tends to give narrower gaps, and the multicollinear form wider ones. None is known to be the most accurate."]}, "run_times": {"this_property": ["HSE06 single point with band energies, 2 runs (9 atoms, 4×4×4 k-mesh, spin-polarised): 92 s (bands at 8 k-points) and 2.8 min (bands at 3 k-points) on 16 vCPUs (Intel Xeon).", "HSE06 single point with band energies (9 atoms, 4×4×4 k-mesh, bands at 8 k-points, spin-polarised): 97 s on 32 vCPUs (Intel Xeon).", "PBEsol+U single point, 6 runs (9 atoms, 12 k-points, spin-polarised): 10 to 14 s each on 4 vCPUs (Intel Xeon), summing to 70 s.", "PBEsol+U search for the lowest filling of the orbitals (9 atoms, 12 k-points, spin-polarised, light settings): 65 s on 4 vCPUs (Intel Xeon).", "Together these used 2.2 vCPU-hours."]}}